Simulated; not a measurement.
{"material": "Ir(111) on ScPO₄(100) (zircon structure)", "family": "metal films on oxides and halides", "design": {"metal": "Ir(111)", "substrate": "ScPO4(100)"}, "interface": "Ir(111) on ScPO₄(100) (zircon structure)", "metal_structure": "fcc", "model": "A clean film on a clean face, at 0 K. It is strained to a common cell with at least six of its atoms to a layer, and never to a smaller one or a multiple of that, even where the two lattices match, so it usually meets the face at many different sites. The work of adhesion is the work to part them, or twice the metal's surface energy if that is less. The contact angle follows from it by the Young–Dupré equation.", "method": "r²SCAN+rVV10 with PAW at 450 eV, in the DFT code. The learned potential PET-MAD searched for the face's reconstruction and the film's placing, and DFT relaxed the lowest that it found, with the ceramic's lower half held and the film's outer layers rigid. There is no dipole correction. Each material's crystal and surface energy, and an insulator's band edges, were calculated once beforehand, and aren't among this design's timed runs.", "check_against_measurements": {"summary": "The work of adhesion was compared with published wetting, mostly read at second hand (Harding 1970, Ogino 1973, Li 1992, Gladkikh 2015, and others). Nearly all is of liquid drops, whose works were divided by 0.78, the median ratio of the liquids' measured tensions to the calculated surface energies. On 46 pairs, changes were 0.73 J/m² off, against 0.84 for predicting none, but changes of substrate alone were no better than predicting none, and Fe, Co and Ni on silica came out about 1 J/m² too low. So the least change is supported only for a change of metal. A single contact angle, fitted to all pairs, does better, at 0.60. Pairs that reacted in the laboratory were left out, though some are allowed here, such as Ti on MgO. The angle was not scored, and the height and the barrier are unchecked. Three pairs that were found later, on Y₂O₃ and BaTiO₃, were missed by 0.4 to 0.6 J/m², and leave those figures nearly as they are. Only 16 of the listed crystals were compared, so the rest are unchecked, as are films of Sb, Bi and compounds.", "properties": {"work of adhesion": {"bar": "missed, with an error in a change of 0.73 J/m² where at most 0.45 was allowed, and 73% of signs right where 80% were needed", "least_change_taken_as_resolved": "0.8 J/m²"}}, "failed": {"a work of adhesion's change between two substrates": "an error in a change of 0.68 J/m², against a bar of 0.45 and 0.60 for predicting no change"}}, "work_of_adhesion_J_per_m2": 0.68, "work_to_part_J_per_m2": 0.68, "work_to_part_before_sides_relax_J_per_m2": 0.92, "work_to_part_by_PET_MAD_J_per_m2": 0.26, "given_back_as_sides_relax_J_per_m2": {"film": 0.06, "ceramic": 0.18}, "contact_angle_degrees": 140, "metal_surface_energy_J_per_m2": 2.91, "ceramic_surface_energy_mean_of_both_faces_J_per_m2": 0.94, "first_layer_above_highest_ceramic_atom_angstrom": 2.14, "first_layer_to_nearest_ceramic_atom": {"Ir–O": {"least_angstrom": 2.15, "mean_angstrom": 2.86, "film_atoms": 12, "film_atoms_near_the_least": 4, "near_means_within_angstrom": 0.35}, "Ir–Sc": {"least_angstrom": 3.19, "mean_angstrom": 3.74, "film_atoms": 12, "film_atoms_near_the_least": 3, "near_means_within_angstrom": 0.35}, "Ir–P": {"least_angstrom": 3.35, "mean_angstrom": 3.78, "film_atoms": 12, "film_atoms_near_the_least": 6, "near_means_within_angstrom": 0.35}}, "in_the_top_angstrom_of_a_cell_of_the_bare_face": "2 O", "area_angstrom2": 76.0, "film_principal_strains": [0.0677, -0.068], "angle_as_laid_between_film_shortest_in_plane_bond_and_face_shortest_repeat_degrees": 0.0, "k_mesh": [4, 2, 1], "electron_barrier_with_HSE06_edges_eV": 2.62, "ceramic_HSE06_gap_on_its_mesh_eV": 6.75, "barrier_range_over_the_middle_atoms_eV": 0.38, "barrier_definition": "The bulk's HSE06 conduction edge, lined up on the electrostatic potential at the slab's middle atoms, less the slab's r²SCAN+rVV10 Fermi level. The range is the span of those atoms' line-ups. That span is between single sites of a thin, relaxed slab, and isn't the mean's error. In 173 test designs the innermost atoms alone moved the mean by at most about 0.25 eV.", "bulk_HSE06_and_r2SCAN_edges_seconds_on_16_CPUs": 99, "crystals": ["ScPO₄ is indexed in I41/amd, with a = 6.565 Å, c = 5.790 Å, as DFT relaxed it. It started from the Crystallography Open Database's entry 9001949, which PET-MAD relaxed first."], "structure_relaxed_by_PET_MAD": {"cell_angstrom": [[5.79, 0.0, 0.0], [0.0, 13.13, 0.0], [0.0, 0.0, 28.757]], "elements": ["O", "O", "O", "O", "Sc", "Sc", "Sc", "Sc", "P", "P", "O", "O", "P", "P", "O", "O", "O", "O", "O", "O", "O", "O", "O", "O", "O", "O", "O", "O", "Sc", "Sc", "Sc", "Sc", "P", "P", "P", "P", "O", "O", "O", "O", "O", "O", "O", "O", "O", "O", "O", "O", "O", "O", "O", "O", "Sc", "Sc", "Sc", "Sc", "P", "P", "P", "P", "O", "O", "O", "O", "O", "O", "O", "O", "O", "O", "O", "O", "Ir", "Ir", "Ir", "Ir", "Ir", "Ir", "Ir", "Ir", "Ir", "Ir", "Ir", "Ir", "Ir", "Ir", "Ir", "Ir", "Ir", "Ir", "Ir", "Ir", "Ir", "Ir", "Ir", "Ir", "Ir", "Ir", "Ir", "Ir", "Ir", "Ir", "Ir", "Ir", "Ir", "Ir", "Ir", "Ir", "Ir", "Ir", "Ir", "Ir", "Ir", "Ir", "Ir", "Ir", "Ir", "Ir", "Ir", "Ir"], "positions_angstrom": [[3.948, 0.001, 5.501], [3.948, 6.566, 5.501], [3.288, 3.282, 5.5], [3.288, 9.847, 5.5], [1.54, 3.284, 6.745], [1.54, 9.849, 6.745], [5.697, 0.0, 6.744], [5.697, 6.565, 6.744], [2.901, 0.0, 6.591], [2.901, 6.565, 6.591], [1.876, 5.397, 6.571], [1.876, 11.962, 6.571], [4.336, 3.283, 6.59], [4.336, 9.848, 6.59], [1.878, 1.169, 6.576], [1.878, 7.734, 6.576], [5.36, 2.115, 6.573], [5.36, 8.68, 6.573], [5.359, 4.452, 6.573], [5.359, 11.017, 6.573], [3.805, 13.128, 7.872], [3.805, 6.563, 7.872], [3.431, 3.284, 7.872], [3.431, 9.849, 7.872], [0.467, 13.129, 8.785], [0.467, 6.564, 8.785], [0.98, 3.283, 8.785], [0.98, 9.848, 8.785], [4.342, 0.0, 9.972], [4.342, 6.565, 9.972], [2.895, 3.282, 9.972], [2.895, 9.848, 9.972], [5.79, 3.282, 9.972], [5.79, 9.848, 9.972], [1.447, 0.0, 9.972], [1.447, 6.565, 9.972], [4.815, 4.47, 9.972], [4.815, 11.035, 9.972], [2.422, 5.378, 9.972], [2.422, 11.943, 9.972], [4.815, 2.095, 9.972], [4.815, 8.66, 9.972], [2.422, 1.187, 9.972], [2.422, 7.752, 9.972], [0.975, 3.287, 11.176], [0.968, 9.848, 11.171], [0.477, -0.002, 11.175], [0.48, 6.559, 11.18], [3.404, 3.291, 12.13], [3.384, 9.836, 12.072], [3.837, 13.117, 12.078], [3.842, 6.537, 12.114], [1.523, 3.26, 13.325], [1.435, 9.843, 13.204], [5.76, 13.106, 13.23], [5.776, 6.564, 13.255], [2.894, 13.084, 13.298], [2.891, 6.595, 13.321], [4.414, 3.267, 13.29], [4.307, 9.83, 13.304], [1.922, 1.148, 13.356], [1.861, 7.742, 13.281], [5.392, 2.082, 13.27], [5.323, 8.668, 13.321], [1.935, 5.392, 13.421], [1.864, 11.929, 13.285], [5.386, 4.461, 13.322], [5.308, 11.004, 13.335], [3.914, 13.002, 14.434], [3.922, 6.735, 14.452], [3.459, 3.232, 14.487], [3.235, 9.811, 14.409], [1.089, 3.067, 16.462], [3.874, 3.054, 16.608], [2.346, 5.273, 16.777], [0.952, 7.48, 16.684], [5.513, 5.21, 16.74], [3.971, 7.314, 16.583], [2.593, 9.618, 16.619], [0.976, 11.789, 16.661], [5.31, 9.64, 16.713], [3.943, 11.917, 16.723], [2.338, 0.873, 16.757], [5.496, 0.925, 16.756], [1.03, 1.562, 18.924], [3.908, 1.552, 18.838], [2.469, 3.737, 18.898], [1.008, 5.947, 18.924], [5.348, 3.714, 18.868], [3.928, 5.904, 18.866], [2.524, 8.112, 18.821], [1.059, 10.261, 18.832], [5.302, 8.116, 18.864], [3.915, 10.344, 18.864], [2.445, 12.487, 18.907], [5.396, 12.487, 18.905], [1.022, 0.026, 21.043], [3.917, 0.026, 21.043], [2.469, 2.215, 21.043], [1.022, 4.403, 21.043], [5.364, 2.215, 21.043], [3.917, 4.403, 21.043], [2.469, 6.591, 21.043], [1.022, 8.78, 21.043], [5.364, 6.591, 21.043], [3.917, 8.78, 21.043], [2.469, 10.968, 21.043], [5.364, 10.968, 21.043], [1.022, 2.944, 23.257], [3.917, 2.944, 23.257], [2.469, 5.132, 23.257], [1.022, 7.321, 23.257], [5.364, 5.132, 23.257], [3.917, 7.321, 23.257], [2.469, 9.509, 23.257], [1.022, 11.697, 23.257], [5.364, 9.509, 23.257], [3.917, 11.697, 23.257], [2.469, 0.756, 23.257], [5.364, 0.756, 23.257]]}, "structure_relaxed_by_DFT": {"cell_angstrom": [[5.79, 0.0, 0.0], [0.0, 13.13, 0.0], [0.0, 0.0, 28.757]], "elements": ["O", "O", "O", "O", "Sc", "Sc", "Sc", "Sc", "P", "P", "O", "O", "P", "P", "O", "O", "O", "O", "O", "O", "O", "O", "O", "O", "O", "O", "O", "O", "Sc", "Sc", "Sc", "Sc", "P", "P", "P", "P", "O", "O", "O", "O", "O", "O", "O", "O", "O", "O", "O", "O", "O", "O", "O", "O", "Sc", "Sc", "Sc", "Sc", "P", "P", "P", "P", "O", "O", "O", "O", "O", "O", "O", "O", "O", "O", "O", "O", "Ir", "Ir", "Ir", "Ir", "Ir", "Ir", "Ir", "Ir", "Ir", "Ir", "Ir", "Ir", "Ir", "Ir", "Ir", "Ir", "Ir", "Ir", "Ir", "Ir", "Ir", "Ir", "Ir", "Ir", "Ir", "Ir", "Ir", "Ir", "Ir", "Ir", "Ir", "Ir", "Ir", "Ir", "Ir", "Ir", "Ir", "Ir", "Ir", "Ir", "Ir", "Ir", "Ir", "Ir", "Ir", "Ir", "Ir", "Ir"], "positions_angstrom": [[3.948, 0.001, 5.501], [3.948, 6.566, 5.501], [3.288, 3.282, 5.5], [3.288, 9.847, 5.5], [1.54, 3.284, 6.745], [1.54, 9.849, 6.745], [5.697, 0.0, 6.744], [5.697, 6.565, 6.744], [2.901, 0.0, 6.591], [2.901, 6.565, 6.591], [1.876, 5.397, 6.571], [1.876, 11.962, 6.571], [4.336, 3.283, 6.59], [4.336, 9.848, 6.59], [1.878, 1.169, 6.576], [1.878, 7.734, 6.576], [5.36, 2.115, 6.573], [5.36, 8.68, 6.573], [5.359, 4.452, 6.573], [5.359, 11.017, 6.573], [3.805, 13.128, 7.872], [3.805, 6.563, 7.872], [3.431, 3.284, 7.872], [3.431, 9.849, 7.872], [0.467, 13.129, 8.785], [0.467, 6.564, 8.785], [0.98, 3.283, 8.785], [0.98, 9.848, 8.785], [4.342, 0.0, 9.972], [4.342, 6.565, 9.972], [2.895, 3.282, 9.972], [2.895, 9.848, 9.972], [5.79, 3.282, 9.972], [5.79, 9.848, 9.972], [1.447, 0.0, 9.972], [1.447, 6.565, 9.972], [4.815, 4.47, 9.972], [4.815, 11.035, 9.972], [2.422, 5.378, 9.972], [2.422, 11.943, 9.972], [4.815, 2.095, 9.972], [4.815, 8.66, 9.972], [2.422, 1.187, 9.972], [2.422, 7.752, 9.972], [0.982, 3.286, 11.162], [0.974, 9.846, 11.159], [0.469, 0.001, 11.161], [0.471, 6.556, 11.164], [3.407, 3.284, 12.092], [3.373, 9.835, 12.031], [3.844, 13.126, 12.047], [3.846, 6.534, 12.068], [1.529, 3.256, 13.344], [1.423, 9.838, 13.215], [5.754, 13.102, 13.25], [5.769, 6.566, 13.255], [2.883, 13.074, 13.253], [2.885, 6.596, 13.271], [4.418, 3.264, 13.252], [4.303, 9.827, 13.256], [1.926, 1.145, 13.322], [1.858, 7.74, 13.224], [5.393, 2.078, 13.245], [5.313, 8.664, 13.265], [1.943, 5.386, 13.371], [1.858, 11.921, 13.217], [5.384, 4.459, 13.29], [5.297, 11.002, 13.279], [3.893, 12.968, 14.398], [3.916, 6.736, 14.402], [3.454, 3.228, 14.442], [3.226, 9.807, 14.356], [1.142, 3.088, 16.509], [3.844, 3.093, 16.549], [2.361, 5.324, 16.66], [0.936, 7.506, 16.591], [5.519, 5.222, 16.612], [4.012, 7.372, 16.522], [2.6, 9.659, 16.525], [0.942, 11.801, 16.542], [5.312, 9.659, 16.618], [3.985, 11.927, 16.619], [2.352, 0.868, 16.632], [5.499, 0.958, 16.631], [1.049, 1.569, 18.811], [3.912, 1.542, 18.73], [2.504, 3.751, 18.79], [1.009, 5.946, 18.816], [5.336, 3.72, 18.758], [3.944, 5.909, 18.748], [2.529, 8.105, 18.722], [1.085, 10.271, 18.72], [5.297, 8.129, 18.76], [3.906, 10.343, 18.768], [2.462, 12.496, 18.779], [5.396, 12.496, 18.79], [1.031, 0.031, 20.937], [3.926, 0.031, 20.937], [2.479, 2.22, 20.937], [1.031, 4.408, 20.937], [5.374, 2.22, 20.937], [3.926, 4.408, 20.937], [2.479, 6.596, 20.937], [1.031, 8.785, 20.937], [5.374, 6.596, 20.937], [3.926, 8.785, 20.937], [2.479, 10.973, 20.937], [5.374, 10.973, 20.937], [1.031, 2.949, 23.151], [3.926, 2.949, 23.151], [2.479, 5.138, 23.151], [1.031, 7.326, 23.151], [5.374, 5.138, 23.151], [3.926, 7.326, 23.151], [2.479, 9.514, 23.151], [1.031, 11.702, 23.151], [5.374, 9.514, 23.151], [3.926, 11.702, 23.151], [2.479, 0.761, 23.151], [5.374, 0.761, 23.151]]}, "run_times": ["search of a film's placings with PET-MAD (120 atoms): 144 s on 16 vCPUs (AMD EPYC).", "r²SCAN+rVV10 relaxation of a slab, 5 runs (48 to 120 atoms): 52 to 310 s each on 16 vCPUs (AMD EPYC, Intel Xeon).", "r²SCAN+rVV10 levels of a slab (120 atoms): 64 s on 16 vCPUs (AMD EPYC)."]}